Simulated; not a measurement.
{"formula": "Sc8Sb", "space_group": "I4/mmm", "property": "magnetic ground state among collinear orders", "method": {"name": "r²SCAN", "program": "dft", "known_error": "On metals with no moment on V to Ni or in an f shell in our tests, it told rightly whether a magnet has a net moment or is an antiferromagnet in 4 of 7, gave moments to 7 of 18 that have no magnetic order, and made weak magnets' moments several times too large. Its competing phases and elements may have used any of our builds. Put on one zero, their energies agreed within 0.13 meV per atom in nine of ten, but about one magnetic run in fifty ended in another state."}, "notes": ["The moments are spins alone, and a site's is that within a sphere whose radius is about 0.4 of its atom's shortest bond.", "A label such as Sc1 counts that element's sites, in the structure's order.", "The values with spin–orbit coupling rest on a further run, with no atom moved and the spins started along c. All the others leave it out."], "caution": "Some of these results are doubtful; see the notes after them.", "values": {"magnetic_order": "antiferromagnetic", "kind_of_order_is_decided_in_this_method": false, "net_moment_μB_per_formula_unit": 0.0, "site_moments_μB": {"Sc1": [0.46, -0.46], "Sc2": [0.29, -0.29], "Sb": [0.06, -0.06]}, "with_spin_orbit": {"sizes_of_spin_moments_μB": {"Sc": {"from": 0.29, "to": 0.46}}}, "without_it_on_the_same_k_points": {"sizes_of_spin_moments_μB": {"Sc": {"from": 0.29, "to": 0.46}}}, "list_of_orders": [{"order": "the ground state's order (spins opposed in none of the Sc1–Sc1 pairs at 3.21 Å, all of the Sc2–Sc2 pairs at 3.23 Å and all of the Sc1–Sc1 pairs at 3.33 Å)", "energy_meV_per_magnetic_atom": -0.6}, {"order": "parallel spins", "energy_meV_per_magnetic_atom": 0}, {"order": "spins opposed in none of the Sc1–Sc1 pairs at 3.21 Å, half of the Sc2–Sc2 pairs at 3.23 Å and half of the Sc1–Sc1 pairs at 3.33 Å", "energy_meV_per_magnetic_atom": 1.4}]}, "structure": {"cell": {"a": 9.873, "c": 4.437}, "sites": [["Sc", "8h", 0.3394, 0.3394, 0], ["Sc", "8i", 0.3298, 0, 0], ["Sb", "2a", 0, 0, 0]], "relaxed_in": "r²SCAN", "starting_structure": "a calculated one from the Alexandria database"}, "ground_state": {"method": "r²SCAN", "program": "dft", "energy_above_hull_meV_per_atom": 96}, "notes_on_the_results": {"notes": ["By their coarse meshes of k-points, the list's energies can be several meV off.", "The magnetic order is undecided, since the lowest states are too close to rank with confidence. One of them has a net moment of 5.4 μB per formula unit, and the values are for another. Spins are parallel out to 3.20 Å, and opposed in all of the Sc2–Sc2 pairs at 3.25 Å and in all of the Sc1–Sc1 pairs at 3.34 Å. DFT often gives a metal weak moments that the real one lacks, so this one's may not be real.", "This is the lowest state found from 35 collinear starts. The list's distances and energies, per Sc, are from rougher runs with fewer k-points, on the structure relaxed from parallel spins. With the two compared states relaxed and with the full k-points, this state lies 1.8 meV per Sc below parallel spins. The list leaves out further states, from +9.3 up."]}}